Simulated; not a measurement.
{"formula": "Au2SiSb", "space_group": "R-3m", "property": "relaxed structure and formation energy", "method": {"name": "r²SCAN", "program": "our DFT code", "known_error": "On compounds other than oxides and halides in our tests, it missed measured formation enthalpies by 0.06 eV per atom and volumes by 1.6% on average. Its competing phases and elements may have used any of our builds. Put on one zero, their energies agreed within 0.13 meV per atom in nine of ten, but about one magnetic run in fifty ended in another state."}, "notes": ["A learned potential took the relaxation's first steps, and DFT finished it. No distortion of lower symmetry was looked for, except any that an order of spins or orbitals brings, so the crystal may be unstable against one.", "The values with spin–orbit coupling rest on a further run, with no atom moved. All the others leave it out. In our tests on six compounds, our DFT code and VASP differed by 0.01 eV per atom on average in the coupling's effect on the formation energy.", "The hull is built from a list of measured and predicted phases of these elements, in the same method. Most of those were relaxed by a learned potential and then loosely by DFT, which in a few left the potential's cell as it was.", "In our tests the cohesive energies of 22 transition metals missed by 0.4 eV per atom on average, and a compound carries its elements' errors in proportion.", "The states at the Fermi level are averaged over about 0.1 eV.", "The formation energy is relative to fcc Au, diamond Si and rhombohedral Sb.", "Our list of phases has no other structure of this formula, so none was compared."], "values": {"formation_energy_eV_per_atom": 0.088, "energy_above_hull_meV_per_atom": 119, "cohesive_energy_eV_per_atom": 3.43, "band_gap_eV": 0.0, "states_at_fermi_level_per_eV_per_atom": 0.37, "unenhanced_sommerfeld_coefficient_mJ_per_K2_per_mol_of_atoms": 0.87, "density_g_per_cm3": 11.2, "volume_Å3_per_atom": 20.16, "magnetic_order": "none", "formation_energy_with_spin_orbit_eV_per_atom": 0.074, "band_gap_with_spin_orbit_eV": 0.0, "states_at_fermi_level_with_spin_orbit_per_eV_per_atom": 0.38, "dimensions_of_bonding": 3, "is_polar": false, "nearest_neighbours_Å": {"Au–Si": 2.58, "Au–Sb": 2.88}, "neighbours": {"Au": "3 Si at 2.58 Å and 3 Sb at 2.88 Å", "Si": "6 Au at 2.58 Å [octahedron, angles 82 to 98°]", "Sb": "6 Au at 2.88 Å [octahedron, angles 85 to 95°]"}, "shortest_distances_of_other_pairs_Å": {"Au–Au": 3.39, "Si–Sb": 3.81, "Si–Si": 3.89, "Sb–Sb": 3.89}, "lowest_mixture_of_other_formulas": [{"formula": "Au4Si", "space_group": "I-42m", "share_of_atoms": 0.469, "formation_energy_eV_per_atom": -0.019, "structure_is_from": "OQMD"}, {"formula": "AuSb2", "space_group": "Pa-3", "share_of_atoms": 0.375, "formation_energy_eV_per_atom": -0.059, "structure_is_from": "the Materials Project"}, {"formula": "Si", "share_of_atoms": 0.156}], "energy_above_that_mixture_meV_per_atom": 119}, "structure": {"cell": {"a": 3.888, "c": 18.476}, "sites": [["Au", "6c", 0, 0, 0.2646], ["Si", "3a", 0, 0, 0], ["Sb", "3b", 0, 0, 0.5]], "relaxed_in": "r²SCAN", "before_relaxation": {"source": "a calculated one from the Alexandria database", "space_group": "R-3m", "cell": {"a": 3.957, "c": 18.27}, "sites": [["Au", "6c", 0, 0, 0.2657], ["Si", "3a", 0, 0, 0], ["Sb", "3b", 0, 0, 0.5]]}}, "notes_on_the_results": {"notes": ["No lower state came from starting with parallel or opposed spins."]}, "run_times": {"relaxation_and_ground_state": ["The learned potential PET-MAD, first guess at the structure, which DFT may not use (4 atoms): 16 s on 4 vCPUs (AMD EPYC).", "Our DFT code, r²SCAN single point, 7 runs: from 5 s (4 atoms, 512 k-points, light settings) to 16 s (8 atoms, 256 k-points, spin-polarised, light settings) on 4 vCPUs (Intel Xeon), summing to 63 s.", "Our DFT code, r²SCAN single point, 2 runs (8 atoms, spin-polarised, light settings): 13 s (250 k-points) and 20 s (256 k-points) on 16 vCPUs (Intel Xeon).", "Our DFT code, r²SCAN relaxation (4 atoms, 500 k-points, 5 steps): 10 s on 4 vCPUs (Intel Xeon).", "Our DFT code, r²SCAN relaxation (4 atoms, 2,916 k-points, 5 steps): 7 s on 16 vCPUs (AMD EPYC).", "Our DFT code, r²SCAN single point with band energies (4 atoms, 500 k-points, bands at 300 k-points): 12 s on 4 vCPUs (Intel Xeon).", "Our DFT code, r²SCAN single point with density of states (4 atoms, 2,048 k-points): 21 s on 4 vCPUs (Intel Xeon).", "Our DFT code, r²SCAN+SOC single point with density of states (4 atoms, 2,048 k-points): 12 s on 16 vCPUs (AMD EPYC).", "Together these used 22 vCPU-minutes."]}}